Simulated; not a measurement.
{"title": "On GaF₃(01-12) at its fivefold site, one Ga atom takes 1 CH₃CN", "sort": "ligand addition", "process": "A model of a step in thermal atomic layer etching. Materials and reagents are varied systematically, so this pair needn't be a known or workable etch.", "surface": "GaF₃(01-12) at its fivefold site. The reacting atom is one of the top Ga atoms, chosen for its low coordination. It starts with 5 F as neighbours, of which no F is terminal.", "notation": "Each energy is that of its equation's right side less the left, so it's negative where energy is released. What isn't in square brackets is a gas.", "series": [{"series": "On fluorides and fluorinated surfaces, a metal atom takes 1 CH₃CN", "what_changes": "the surface", "here": "GaF₃(01-12) at its fivefold site"}, {"series": "On GaF₃(01-12) at its fivefold site, one Ga atom takes 1 of a neutral base", "what_changes": "the ligand", "here": "CH₃CN"}, {"series": "On GaF₃(01-12) at its fivefold site, one Ga atom takes one CH₃CN after another", "what_changes": "their number", "here": 1}], "method": {"slab": "The slab was cut from the crystal, at r²SCAN+rVV10's lattice, as a stoichiometric and nonpolar one whose ending the learned potential PET-MAD chose. Both its sides were relaxed in r²SCAN+rVV10 before its lowest atoms were held. For this record DFT relaxed all but the 56 held atoms of the slab's 192 (Ga₄₈F₁₄₄), in a periodic cell of 14.21 by 14.21 Å at 86° (2.01 nm²) that is 30 Å high.", "dft": "Plane-wave PAW DFT in our DFT code, with a cutoff of 570 eV (around which the plane waves fade out), the Γ point alone, Gaussian smearing of 0.02 eV and a dipole correction. Each gas is one molecule in a box, at the same cutoff. Structures were converged on r²SCAN+rVV10's own forces, to 0.03 eV/Å unless a doubt says otherwise, by our optimiser, in which a learned potential only chooses the next point. Each energy is then a single point with a search for lower electronic states, magnetic ones included. The values in HSE06-D3(BJ), rev-vdW-DF2, RPBE and ωB97M-V are such single points on r²SCAN+rVV10's structures, and not those methods' own minima or saddles. RPBE has no dispersion term, so can put a state that dispersion binds, as it does a large adsorbed molecule, far too high.", "search": "Each changed surface was searched with the potential PET-MAD-S 1.6, learned from r²SCAN without spin, with D3(BJ) added, in 144 to 480 relaxations from random starts, short hot dynamics, ligands placed anew and hops of anions. Only forms in which every ligand is whole and bonded to the reacting atom, and no other metal atom has moved by over 1.6 Å, were counted. Those counts include a deeper search, from new starts and with more moves of anions, for the surface without its Ga atom and 3 F. The vacancy was also searched without the limit on moves. More starts were then made from these states' forms and their relatives' (with other ligands, or more or fewer, on this slab or a like one), and most were first relaxed and ranked with a second learned potential. Such a start led DFT to the given form of [the surface without its Ga atom and 3 F, with its other metal atoms free to change sites]. This record's counts and times leave out that ranking, and the starts that weren't kept. Molecules' shapes and spins were searched with the learned potential OrbMol-v2. DFT relaxed the lowest one or few of each, and its own lowest is given. A lower form may exist.", "crystal": "The bulk crystal is GaF₃ in the space group R-3c, relaxed in r²SCAN+rVV10, with a 5×5×5 mesh of k-points."}, "known_errors": ["This sort of step hasn't been checked against measurements on surfaces.", "A search with twice the effort and another seed led DFT to a form of one of the changed surfaces over 0.1 eV lower in 11 of 46 repeated cases (by up to 1.33 eV). Those repeats were made without any deeper search. On halides, slabs with 1.5 to 2.1 times the atoms changed 12 cases' energies by 0.076 eV on average (2.1% of their mean size), and by at most 0.22. VASP, on the same structures and where it found the same total moments, changed 26 cases' energies by 0.035 eV on average (1.3% of their mean size), and by at most 0.18. A finer k-mesh changed 24 cases' energies by 0.007 eV on average (0.2% of their mean size), and by at most 0.08.", "With two or more ligands on the atom, one search alone can miss a far lower form. ", "Molecules and crystals passed our check of the changes between like cases, against measured or tabulated enthalpies, which include the vibrations that these energies lack. r²SCAN+rVV10's mean errors, with their shares of the enthalpies' mean size, were 0.17 eV (5%) for 19 sublimations of halides, 0.10 eV (9%) for 13 gaseous dimers and adducts, 0.31 eV (33%) for 9 gas reactions that each exchange two to four F for Cl (half of it from InF₃ alone) and 0.33 eV (35%) for 4 reactions that form gaseous acetylacetonates. In the first two groups its values mostly lie above the enthalpies. On r²SCAN+rVV10's structures the four shares were 4, 8, 50 and 52% in HSE06-D3(BJ); 11, 10, 39 and 46% in rev-vdW-DF2; 43, 42, 41 and 53% in RPBE; 4, 5, 35 and 24% in ωB97M-V.", "Energies are electronic ones, extrapolated to no smearing, with no zero-point, thermal or entropy terms and no spin–orbit coupling. They hold for this slab and coverage, and the slab's size wasn't varied for this case.", "These are differences between minima. No barrier was calculated, nor any decomposition of the ligands, and each gas is the one written molecule, though some would condense or form larger ones."], "values": [{"quantity": "energy to take up the last ligand", "definition": "[the starting surface] + CH₃CN → [the surface with 1 CH₃CN on its Ga atom]", "eV": {"r²SCAN+rVV10": -1.9, "HSE06-D3(BJ)": -1.75, "rev-vdW-DF2": -1.65, "RPBE": -0.96, "ωB97M-V": -1.83}, "agreement": "The 4 methods with dispersion agree on the sign, and span 0.25 eV, or 13% of r²SCAN+rVV10's value. RPBE, without dispersion, has the same sign as r²SCAN+rVV10."}, {"quantity": "energy for the atom to leave with its ligands", "definition": "[the surface with 1 CH₃CN on its Ga atom] → [the surface without its Ga atom and 3 F] + GaF₃(CH₃CN)", "eV": {"r²SCAN+rVV10": 5.39, "HSE06-D3(BJ)": 4.78, "rev-vdW-DF2": 4.29, "RPBE": 2.37, "ωB97M-V": 5.18}, "agreement": "The 4 methods with dispersion agree on the sign, and span 1.10 eV, or 20% of r²SCAN+rVV10's value. RPBE, without dispersion, has the same sign as r²SCAN+rVV10."}, {"quantity": "energy for the atom to leave as its plain halide", "definition": "[the starting surface] → [the surface without its Ga atom and 3 F] + GaF₃", "eV": {"r²SCAN+rVV10": 4.76, "HSE06-D3(BJ)": 4.23, "rev-vdW-DF2": 3.73, "RPBE": 2.28, "ωB97M-V": 4.55}, "agreement": "The 4 methods with dispersion agree on the sign, and span 1.03 eV, or 22% of r²SCAN+rVV10's value. RPBE, without dispersion, has the same sign as r²SCAN+rVV10."}, {"quantity": "energy of the whole removal from this site", "definition": "[the starting surface] + CH₃CN → [the surface without its Ga atom and 3 F] + GaF₃(CH₃CN)", "eV": {"r²SCAN+rVV10": 3.49, "HSE06-D3(BJ)": 3.03, "rev-vdW-DF2": 2.64, "RPBE": 1.41, "ωB97M-V": 3.35}, "agreement": "The 4 methods with dispersion agree on the sign, and span 0.85 eV, or 24% of r²SCAN+rVV10's value. RPBE, without dispersion, has the same sign as r²SCAN+rVV10."}, {"quantity": "energy of the vacancy's healing", "definition": "[the surface without its Ga atom and 3 F] → [the surface without its Ga atom and 3 F, with its other metal atoms free to change sites]", "eV": {"r²SCAN+rVV10": -1.06, "HSE06-D3(BJ)": -1.05, "rev-vdW-DF2": -1.06, "RPBE": -1.36, "ωB97M-V": -1.1}, "agreement": "The 4 methods with dispersion agree on the sign, and span 0.05 eV, or 5% of r²SCAN+rVV10's value. RPBE, without dispersion, has the same sign as r²SCAN+rVV10."}, {"quantity": "energy of the whole removal from the bulk crystal", "definition": "[one Ga atom's share of the bulk crystal] + CH₃CN → GaF₃(CH₃CN)", "eV": {"r²SCAN+rVV10": 1.66, "HSE06-D3(BJ)": 1.33, "rev-vdW-DF2": 1.12, "RPBE": 0.27, "ωB97M-V": 1.55}, "agreement": "The 4 methods with dispersion agree on the sign, and span 0.54 eV, or 33% of r²SCAN+rVV10's value. RPBE, without dispersion, has the same sign as r²SCAN+rVV10."}], "notes": ["The energies of leaving and removal are to the vacancy at the atom's own site. Adding the energy of healing gives them once its neighbours have moved."], "states": {"about": "All of these are r²SCAN+rVV10's, unless a key names another method. An atom's number is its place in the cell, and a bonded neighbour is any atom within about 1.3 times the sum of the covalent radii. A slab's gap and edges are those of the whole thin slab at its k-points, surface states and underside included, so they aren't the material's own. Where a molecule has no bound empty level, its LUMO is a state of its box. The dipole is the whole cell's, and is positive where its positive end is on top. Numbers differ from state to state. Positions are those of the reacting atom, its ligands and their bonded neighbours, or of the atoms around a vacancy, with the vacuum along +z.", "each": [{"state": "the starting surface", "formula": "Ga₄₈F₁₄₄", "bonded_neighbours_Å": {"Ga44": "F173 1.83, F96 1.84, F172 1.84, F171 1.85, F175 1.85"}, "bonds_that_tie_it_to_the_surface_Å": {"Ga44": [1.83, 1.84, 1.84, 1.85, 1.85]}, "bader_charges_e": {"Ga44": 2.23}, "gap_eV": {"r²SCAN+rVV10": 4.49, "HSE06-D3(BJ)": 6.03}, "band_edges_from_the_vacuum_eV": {"r²SCAN+rVV10": {"highest_filled": -10.25, "lowest_empty": -5.76}, "HSE06-D3(BJ)": {"highest_filled": -11.43, "lowest_empty": -5.4}}, "dipole_e_Å": 0.0, "positions_Å": "Ga44 1.17 7.77 14.68; F96 -0.48 7.32 15.37; F171 2.97 8.10 14.45; F172 1.01 9.45 15.44; F173 0.60 8.18 12.99; F175 1.55 5.98 14.48"}, {"state": "the surface with 1 CH₃CN on its Ga atom", "formula": "Ga₄₈C₂H₃NF₁₄₄", "other_starts_relaxed_by_dft_lie_higher_by_eV": [0.0, 0.02], "bonded_neighbours_Å": {"Ga44": "F96 1.88, F172 1.88, F171 1.90, F175 1.91, F173 1.91, N193 1.96"}, "bonds_that_tie_it_to_the_surface_Å": {"Ga44": [1.88, 1.88, 1.9, 1.91, 1.91]}, "ligands'_bonds_to_metal_atoms_Å": ["CH₃CN: N193–Ga44 1.96"], "rise_from_its_starting_place_Å": 0.22, "bader_charges_e": {"Ga44": 2.22, "N193": -1.41, "sum over the ligands": 0.16}, "gap_eV": {"r²SCAN+rVV10": 4.49, "HSE06-D3(BJ)": 6.03}, "band_edges_from_the_vacuum_eV": {"r²SCAN+rVV10": {"highest_filled": -9.22, "lowest_empty": -4.73}, "HSE06-D3(BJ)": {"highest_filled": -10.4, "lowest_empty": -4.37}}, "dipole_e_Å": 1.15, "positions_Å": "Ga44 1.23 7.73 14.90; F96 -0.54 7.30 15.33; F171 3.03 8.12 14.42; F172 0.94 9.53 15.34; F173 0.70 8.10 13.11; F175 1.54 5.91 14.42; N193 1.77 7.35 16.75; C194 2.26 6.92 17.69; C195 2.89 6.37 18.85; H196 2.50 6.86 19.75; H197 2.66 5.30 18.89; H198 3.96 6.54 18.77"}, {"state": "CH₃CN", "formula": "C₂H₃N", "bader_charges_e": {"N1": -1.26}}, {"state": "the surface without its Ga atom and 3 F", "formula": "Ga₄₇F₁₄₁", "other_starts_relaxed_by_dft_lie_higher_by_eV": [0.08, 0.1, 0.12, 0.19], "bonded_neighbours_Å": {"F170": "Ga40 1.77", "F172": "Ga44 1.72", "F95": "Ga15 1.73", "Ga47": "F180 1.72, F158 1.84, F173 1.89, F166 1.92, F76 1.93", "Ga44": "F172 1.72, F168 1.85, F169 1.89, F98 1.91, F171 1.92", "Ga45": "F179 1.72, F140 1.83, F127 1.86, F148 1.94, F167 1.97", "Ga31": "F174 1.86, F138 1.87, F141 1.90, F139 1.91, F137 1.92, F140 1.94"}, "gap_eV": {"r²SCAN+rVV10": 4.33, "HSE06-D3(BJ)": 5.87}, "dipole_e_Å": 0.64, "positions_Å": "Ga31 8.52 7.81 14.83; Ga44 1.09 4.17 14.93; Ga45 5.00 7.67 15.12; Ga47 1.45 11.27 14.92; F95 12.64 7.85 16.36; F170 0.66 8.26 12.97; F172 1.39 5.84 15.25"}, {"state": "GaF₃(CH₃CN)", "formula": "GaC₂H₃NF₃", "bonded_neighbours_Å": {"Ga1": "F4 1.74, F2 1.74, F3 1.74, N5 2.03"}, "bader_charges_e": {"Ga1": 2.09, "F2": -0.74, "F3": -0.74, "F4": -0.74, "N5": -1.36}, "homo_lumo_gap_eV": {"r²SCAN+rVV10": 6.41, "HSE06-D3(BJ)": 8.03}, "positions_Å": "Ga1 6.99 9.79 6.94; F2 8.04 10.75 5.93; F3 6.42 8.29 6.26; F4 5.88 10.66 7.96; N5 8.32 9.10 8.31; C6 9.08 8.71 9.08; C7 10.02 8.21 10.04; H8 11.00 8.65 9.85; H9 10.10 7.13 9.95; H10 9.69 8.47 11.05"}, {"state": "GaF₃", "formula": "GaF₃", "bonded_neighbours_Å": {"Ga1": "F4 1.72, F2 1.72, F3 1.72"}, "bader_charges_e": {"Ga1": 2.07, "F4": -0.69}}, {"state": "the surface without its Ga atom and 3 F, with its other metal atoms free to change sites", "formula": "Ga₄₇F₁₄₁", "other_starts_relaxed_by_dft_lie_higher_by_eV": [0.74, 0.94, 0.95, 1.15, 1.26], "bonded_neighbours_Å": {"F172": "Ga45 1.95, Ga44 1.96", "Ga45": "F95 1.85, F170 1.86, F169 1.90, F172 1.95, F97 1.98, F96 1.99", "F169": "Ga45 1.90, Ga47 1.97", "F170": "Ga45 1.86, Ga40 1.89", "F95": "Ga45 1.85, Ga15 1.92", "Ga15": "F174 1.71, F179 1.89, F99 1.90, F177 1.91, F95 1.92", "Ga31": "F139 1.72, F138 1.84, F137 1.90, F166 1.91, F127 2.01", "Ga16": "F102 1.85, F101 1.87, F100 1.89, F177 1.90, F99 1.91, F98 1.93"}, "gap_eV": {"r²SCAN+rVV10": 4.44, "HSE06-D3(BJ)": 5.98}, "dipole_e_Å": 0.3}]}, "run_times": ["r²SCAN+rVV10 relaxation in our DFT code, with the learned potential PET-MAD choosing the steps, 15 runs (188 to 198 atoms): 59 to 1,259 s each on 16 vCPUs (AMD EPYC, AMD EPYC 9755, Intel Xeon).", "r²SCAN+rVV10 single point in our DFT code, with a search for lower electronic states, 15 runs (188 to 198 atoms): 98 to 355 s each on 16 vCPUs (AMD EPYC, AMD EPYC 9755, Intel Xeon).", "search for low forms with the learned potential PET-MAD and D3(BJ), 5 runs (188 to 198 atoms): 1,931 to 4,671 s each on 16 vCPUs (AMD EPYC, Intel Xeon).", "search for low forms with the learned potential PET-MAD and D3(BJ) (192 atoms): 2,441 s on 32 vCPUs (Intel Xeon).", "rev-vdW-DF2 single point in our DFT code, with a search for lower electronic states, 4 runs (188 to 198 atoms): 71 to 220 s each on 16 vCPUs (AMD EPYC, AMD EPYC 9755).", "RPBE single point in our DFT code, with a search for lower electronic states, 4 runs (188 to 198 atoms): 50 to 176 s each on 16 vCPUs (AMD EPYC, AMD EPYC 9755).", "HSE06-D3(BJ) single point in our DFT code, with a search for lower electronic states, 2 runs (188 to 192 atoms): 20 to 21 s each on one H200.", "ωB97M-V single point in our DFT code, with a search for lower electronic states (192 atoms): 58 s on one H200.", "HSE06-D3(BJ) single point in our DFT code, with a search for lower electronic states (198 atoms): 1,572 s on 16 vCPUs (Intel Xeon).", "a run of our DFT code that needed more memory (198 atoms): 834 s on 16 vCPUs (AMD EPYC 9755).", "ωB97M-V single point in our DFT code, with a search for lower electronic states, 3 runs (188 to 198 atoms): 59 to 70 s each on one H100.", "search for a molecule's low forms with the learned potential OrbMol-v2, 3 runs (4 to 10 atoms): 13 to 26 s each on 8 vCPUs (AMD EPYC).", "r²SCAN+rVV10 relaxation of a molecule in our DFT code, with the learned potential OrbMol-v2 choosing the steps, 3 runs (4 to 10 atoms): 16 to 204 s each on 16 vCPUs (AMD EPYC, Intel Xeon).", "r²SCAN+rVV10 single point of a molecule in our DFT code, with a search for lower electronic states, 3 runs (4 to 10 atoms): 29 to 239 s each on 8 vCPUs (AMD EPYC, Intel Xeon).", "rev-vdW-DF2 single point of a molecule in our DFT code, with a search for lower electronic states, 3 runs (4 to 10 atoms): 20 to 48 s each on 8 vCPUs (AMD EPYC, AMD EPYC 9755).", "RPBE single point of a molecule in our DFT code, with a search for lower electronic states, 3 runs (4 to 10 atoms): 10 to 25 s each on 8 vCPUs (AMD EPYC, AMD EPYC 9755).", "HSE06-D3(BJ) single point of a molecule in our DFT code, with a search for lower electronic states, 2 runs (4 to 6 atoms): 23 to 26 s each on 8 vCPUs (AMD EPYC).", "a run of our DFT code that needed more memory (6 atoms): 226 s on 8 vCPUs (Intel Xeon).", "ωB97M-V single point of a molecule in our DFT code, with a search for lower electronic states (6 atoms): 77 s on 16 vCPUs (AMD EPYC).", "HSE06-D3(BJ) single point of a molecule in our DFT code, with a search for lower electronic states (10 atoms): 15 s on one H100.", "ωB97M-V single point of a molecule in our DFT code, with a search for lower electronic states (10 atoms): 22 s on one H100.", "ωB97M-V single point of a molecule in our DFT code, with a search for lower electronic states (4 atoms): 61 s on 8 vCPUs (AMD EPYC).", "HSE06-D3(BJ) single point in our DFT code, with a search for lower electronic states (188 atoms): 21 s on one H100.", "r²SCAN+rVV10 single point of the bulk crystal in our DFT code, with a search for lower electronic states (8 atoms): 5 s on 16 vCPUs (AMD EPYC).", "rev-vdW-DF2 single point of the bulk crystal in our DFT code, with a search for lower electronic states (8 atoms): 5 s on 16 vCPUs (AMD EPYC).", "RPBE single point of the bulk crystal in our DFT code, with a search for lower electronic states (8 atoms): 4 s on 16 vCPUs (AMD EPYC).", "HSE06-D3(BJ) single point of the bulk crystal in our DFT code, with a search for lower electronic states (8 atoms): 56 s on 16 vCPUs (AMD EPYC).", "ωB97M-V single point of the bulk crystal in our DFT code, with a search for lower electronic states (8 atoms): 18 s on one H200."]}